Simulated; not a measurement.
{"material": "amorphous Ta₀.₇Lu₀.₃O₂.₂ on GaN", "family": "amorphous insulators on GaN and silicon carbide", "design": {"channel": "GaN", "host": "Ta", "guest": "Lu", "share": 0.3, "nitrogen": 0}, "what": "one periodic stack of amorphous Ta₀.₇Lu₀.₃O₂.₂ and GaN(0001), with two interfaces", "formula": "Ga120Lu9Ta21H18N120O75", "method": "Quenched from the melt with the learned potential PET-MAD, and partly relaxed in r²SCAN with the channel's inner planes held. The barriers use this stack's line-up, HSE06 edges for the channel, and dielectric-dependent PBE0 edges for the vibrating glass. The channel is two mirrored halves, whose backs are capped with hydrogen and face each other across a gap.", "check_against_measurements": {"summary": "Barriers for holes were compared with 18 photoemission values from three groups, mostly of simple oxides on GaN. A change of insulator within one group's values was 0.63 eV off, against 1.03 eV for predicting no change, but among the metal oxides alone it was hardly better than predicting no change. Barriers for electrons failed the same check (1.6 eV off, no better than no change), and oxynitrides, the interface's own dipole and the other properties are unchecked.", "properties": {"barrier for holes": {"bar": "missed, with an error in a change of 0.63 eV, where 0.5 was allowed and predicting no change gives 1.03", "least_change_taken_as_resolved": "0.65 eV"}}, "failed": {"barrier for electrons": "an error in a change of 1.63 eV, against a bar of 0.50 and 1.60 for predicting no change"}}, "known_limit": "Against 12 measured cases on GaN and SiC, ten of this method's conduction edges were within about 0.8 eV, as often high as low. MgO's was about 3 eV too low, and that of an oxide of Al and Ti 1.5 eV too high. So a change in the barrier for electrons between insulators was no better than predicting none.", "caveats": ["By our own rule, a cell is partly crystallised if its cations' strongest Bragg peak is over half a perfect crystal's. Glassy ones have 0.15 to 0.4 of it, and some lie between.", "The hybrid's gaps of these glasses can miss those of real films by about 2 eV either way. Silica's is 9.9 eV against a measured 8.9 (Afanas'ev and Stesmans, 2000), and MgO's barriers on GaN are 2.3 eV for holes and 0.1 for electrons, against a measured 1.2 and 2.8 (Supardan and colleagues, 2019)."], "against_photoemission": "This very pair wasn't compared. In the check's Ta₂O₅ on GaN, the insulator's conduction edge over the channel's valence edge is 0.78 eV above one group's measured value, and the barrier for holes is 0.44 eV above one group's measured value. This design may miss by another amount.", "quench_ps": 13.8, "partly_crystallised": false, "strongest_bragg_peak_of_the_cations": 0.237, "barriers_ev": {"electrons": 1.05, "holes": 1.454}, "r2scan_gap_at_one_k_point_ev": 1.934, "largest_force_left_ev_angstrom": 0.057, "structure_from_learned_potential": {"lattice_angstrom": [[9.567, 5.524, 0.0], [-9.567, 5.524, 0.0], [0.0, 0.0, 44.461]], "sites_fractional": [["Ga", 0.0061, 0.5053, 0.6303], ["Ga", 0.1697, 0.8366, 0.6332], ["Ga", 0.0111, 0.0057, 0.6352], ["Ga", 0.1706, 0.3338, 0.6306], ["Ga", 0.3341, 0.6725, 0.6302], ["Ga", 0.3382, 0.1676, 0.6274], ["Ga", 0.5013, 0.5089, 0.6305], ["Ga", 0.6697, 0.8369, 0.6317], ["Ga", 0.5032, 0.0061, 0.631], ["Ga", 0.6745, 0.3364, 0.6314], ["Ga", 0.834, 0.668, 0.6333], ["Ga", 0.8375, 0.1702, 0.6303], ["N", 0.1688, 0.6705, 0.616], ["N", 0.3348, 0.0001, 0.6152], ["N", 0.1688, 0.1691, 0.6164], ["N", 0.333, 0.5029, 0.6165], ["N", 0.5035, 0.8368, 0.617], ["N", 0.5082, 0.3418, 0.6177], ["N", 0.6699, 0.6711, 0.6165], ["N", 0.8401, 0.0031, 0.6188], ["N", 0.6721, 0.1715, 0.6162], ["N", 0.8384, 0.5046, 0.6171], ["N", 0.0011, 0.8355, 0.6185], ["N", 0.0054, 0.3364, 0.6165], ["Ga", 0.1669, 0.6677, 0.5726], ["Ga", 0.333, 0.9986, 0.5723], ["Ga", 0.1655, 0.1661, 0.5726], ["Ga", 0.3331, 0.5003, 0.5726], ["Ga", 0.5008, 0.8339, 0.573], ["Ga", 0.502, 0.3352, 0.5729], ["Ga", 0.6678, 0.6676, 0.5729], ["Ga", 0.8349, 0.0, 0.5738], ["Ga", 0.667, 0.1672, 0.5726], ["Ga", 0.8341, 0.5013, 0.5731], ["Ga", 0.0003, 0.8338, 0.5742], ["Ga", 0.0008, 0.3339, 0.5726], ["N", 0.0, 0.5, 0.5583], ["N", 0.1667, 0.8333, 0.5583], ["N", 0.0, 0.0, 0.5583], ["N", 0.1667, 0.3333, 0.5583], ["N", 0.3333, 0.6667, 0.5583], ["N", 0.3333, 0.1667, 0.5583], ["N", 0.5, 0.5, 0.5583], ["N", 0.6667, 0.8333, 0.5583], ["N", 0.5, 0.0, 0.5583], ["N", 0.6667, 0.3333, 0.5583], ["N", 0.8333, 0.6667, 0.5583], ["N", 0.8333, 0.1667, 0.5583], ["Ga", 0.0, 0.5, 0.5142], ["Ga", 0.1667, 0.8333, 0.5142], ["Ga", 0.0, 0.0, 0.5142], ["Ga", 0.1667, 0.3333, 0.5142], ["Ga", 0.3333, 0.6667, 0.5142], ["Ga", 0.3333, 0.1667, 0.5142], ["Ga", 0.5, 0.5, 0.5142], ["Ga", 0.6667, 0.8333, 0.5142], ["Ga", 0.5, 0.0, 0.5142], ["Ga", 0.6667, 0.3333, 0.5142], ["Ga", 0.8333, 0.6667, 0.5142], ["Ga", 0.8333, 0.1667, 0.5142], ["N", 0.1667, 0.6667, 0.4998], ["N", 0.3333, 1.0, 0.4998], ["N", 0.1667, 0.1667, 0.4998], ["N", 0.3333, 0.5, 0.4998], ["N", 0.5, 0.8333, 0.4998], ["N", 0.5, 0.3333, 0.4998], ["N", 0.6667, 0.6667, 0.4998], ["N", 0.8333, 1.0, 0.4998], ["N", 0.6667, 0.1667, 0.4998], ["N", 0.8333, 0.5, 0.4998], ["N", 0.0, 0.8333, 0.4998], ["N", 1.0, 0.3333, 0.4998], ["Ga", 0.1667, 0.6667, 0.4558], ["Ga", 0.3333, 1.0, 0.4558], ["Ga", 0.1667, 0.1667, 0.4558], ["Ga", 0.3333, 0.5, 0.4558], ["Ga", 0.5, 0.8333, 0.4558], ["Ga", 0.5, 0.3333, 0.4558], ["Ga", 0.6667, 0.6667, 0.4558], ["Ga", 0.8333, 1.0, 0.4558], ["Ga", 0.6667, 0.1667, 0.4558], ["Ga", 0.8333, 0.5, 0.4558], ["Ga", 0.0, 0.8333, 0.4558], ["Ga", 1.0, 0.3333, 0.4558], ["N", 0.0, 0.5, 0.4414], ["N", 0.1667, 0.8333, 0.4414], ["N", 0.0, 0.0, 0.4414], ["N", 0.1667, 0.3333, 0.4414], ["N", 0.3333, 0.6667, 0.4414], ["N", 0.3333, 0.1667, 0.4414], ["N", 0.5, 0.5, 0.4414], ["N", 0.6667, 0.8333, 0.4414], ["N", 0.5, 0.0, 0.4414], ["N", 0.6667, 0.3333, 0.4414], ["N", 0.8333, 0.6667, 0.4414], ["N", 0.8333, 0.1667, 0.4414], ["Ga", 0.0, 0.5, 0.3974], ["Ga", 0.1667, 0.8333, 0.3974], ["Ga", 0.0, 0.0, 0.3974], ["Ga", 0.1667, 0.3333, 0.3974], ["Ga", 0.3333, 0.6667, 0.3974], ["Ga", 0.3333, 0.1667, 0.3974], ["Ga", 0.5, 0.5, 0.3974], ["Ga", 0.6667, 0.8333, 0.3974], ["Ga", 0.5, 0.0, 0.3974], ["Ga", 0.6667, 0.3333, 0.3974], ["Ga", 0.8333, 0.6667, 0.3974], ["Ga", 0.8333, 0.1667, 0.3974], ["N", 0.1667, 0.6667, 0.383], ["N", 0.3333, 1.0, 0.383], ["N", 0.1667, 0.1667, 0.383], ["N", 0.3333, 0.5, 0.383], ["N", 0.5, 0.8333, 0.383], ["N", 0.5, 0.3333, 0.383], ["N", 0.6667, 0.6667, 0.383], ["N", 0.8333, 1.0, 0.383], ["N", 0.6667, 0.1667, 0.383], ["N", 0.8333, 0.5, 0.383], ["N", 0.0, 0.8333, 0.383], ["N", 1.0, 0.3333, 0.383], ["H", 0.3333, 1.0, 0.3601], ["H", 0.1667, 0.1667, 0.3601], ["H", 0.3333, 0.5, 0.3601], ["H", 0.5, 0.8333, 0.3601], ["H", 0.6667, 0.6667, 0.3601], ["H", 0.6667, 0.1667, 0.3601], ["H", 0.8333, 0.5, 0.3601], ["H", 0.0, 0.8333, 0.3601], ["H", 1.0, 0.3333, 0.3601], ["Ga", 0.997, 0.4947, 0.9997], ["Ga", 0.1617, 0.8344, 0.9986], ["Ga", 0.9939, 0.9972, 1.0], ["Ga", 0.162, 0.3304, 0.0015], ["Ga", 0.3289, 0.6637, 0.9982], ["Ga", 0.3342, 0.1632, 0.0009], ["Ga", 0.4942, 0.4956, 0.0003], ["Ga", 0.6631, 0.8333, 0.9992], ["Ga", 0.4964, 0.9962, 0.0015], ["Ga", 0.6633, 0.3339, 0.0018], ["Ga", 0.8273, 0.6636, 0.9996], ["Ga", 0.8293, 0.1643, 0.0038], ["N", 0.1617, 0.6664, 0.0128], ["N", 0.3289, 0.9947, 0.0149], ["N", 0.1638, 0.1622, 0.0137], ["N", 0.3293, 0.4978, 0.0143], ["N", 0.4968, 0.8301, 0.0145], ["N", 0.4973, 0.3325, 0.0159], ["N", 0.6613, 0.6651, 0.0135], ["N", 0.8295, 0.9953, 0.0156], ["N", 0.6617, 0.1665, 0.0152], ["N", 0.8326, 0.4997, 0.0139], ["N", 0.993, 0.8298, 0.0138], ["N", 0.9975, 0.3308, 0.016], ["Ga", 0.1665, 0.6672, 0.0574], ["Ga", 0.3325, 0.999, 0.0585], ["Ga", 0.1663, 0.1659, 0.0581], ["Ga", 0.3333, 0.5004, 0.0582], ["Ga", 0.4998, 0.8325, 0.0582], ["Ga", 0.4996, 0.3334, 0.059], ["Ga", 0.6661, 0.6668, 0.0579], ["Ga", 0.8329, 0.9985, 0.0589], ["Ga", 0.6656, 0.1666, 0.059], ["Ga", 0.8338, 0.5003, 0.0582], ["Ga", 0.9992, 0.8328, 0.058], ["Ga", 0.0003, 0.3336, 0.0592], ["N", 0.0, 0.5, 0.0728], ["N", 0.1667, 0.8333, 0.0728], ["N", 0.0, 0.0, 0.0728], ["N", 0.1667, 0.3333, 0.0728], ["N", 0.3333, 0.6667, 0.0728], ["N", 0.3333, 0.1667, 0.0728], ["N", 0.5, 0.5, 0.0728], ["N", 0.6667, 0.8333, 0.0728], ["N", 0.5, 0.0, 0.0728], ["N", 0.6667, 0.3333, 0.0728], ["N", 0.8333, 0.6667, 0.0728], ["N", 0.8333, 0.1667, 0.0728], ["Ga", 0.0, 0.5, 0.1168], ["Ga", 0.1667, 0.8333, 0.1168], ["Ga", 0.0, 0.0, 0.1168], ["Ga", 0.1667, 0.3333, 0.1168], ["Ga", 0.3333, 0.6667, 0.1168], ["Ga", 0.3333, 0.1667, 0.1168], ["Ga", 0.5, 0.5, 0.1168], ["Ga", 0.6667, 0.8333, 0.1168], ["Ga", 0.5, 0.0, 0.1168], ["Ga", 0.6667, 0.3333, 0.1168], ["Ga", 0.8333, 0.6667, 0.1168], ["Ga", 0.8333, 0.1667, 0.1168], ["N", 0.1667, 0.6667, 0.1312], ["N", 0.3333, 1.0, 0.1312], ["N", 0.1667, 0.1667, 0.1312], ["N", 0.3333, 0.5, 0.1312], ["N", 0.5, 0.8333, 0.1312], ["N", 0.5, 0.3333, 0.1312], ["N", 0.6667, 0.6667, 0.1312], ["N", 0.8333, 1.0, 0.1312], ["N", 0.6667, 0.1667, 0.1312], ["N", 0.8333, 0.5, 0.1312], ["N", 0.0, 0.8333, 0.1312], ["N", 1.0, 0.3333, 0.1312], ["Ga", 0.1667, 0.6667, 0.1752], ["Ga", 0.3333, 1.0, 0.1752], ["Ga", 0.1667, 0.1667, 0.1752], ["Ga", 0.3333, 0.5, 0.1752], ["Ga", 0.5, 0.8333, 0.1752], ["Ga", 0.5, 0.3333, 0.1752], ["Ga", 0.6667, 0.6667, 0.1752], ["Ga", 0.8333, 1.0, 0.1752], ["Ga", 0.6667, 0.1667, 0.1752], ["Ga", 0.8333, 0.5, 0.1752], ["Ga", 0.0, 0.8333, 0.1752], ["Ga", 1.0, 0.3333, 0.1752], ["N", 0.0, 0.5, 0.1896], ["N", 0.1667, 0.8333, 0.1896], ["N", 0.0, 0.0, 0.1896], ["N", 0.1667, 0.3333, 0.1896], ["N", 0.3333, 0.6667, 0.1896], ["N", 0.3333, 0.1667, 0.1896], ["N", 0.5, 0.5, 0.1896], ["N", 0.6667, 0.8333, 0.1896], ["N", 0.5, 0.0, 0.1896], ["N", 0.6667, 0.3333, 0.1896], ["N", 0.8333, 0.6667, 0.1896], ["N", 0.8333, 0.1667, 0.1896], ["Ga", 0.0, 0.5, 0.2337], ["Ga", 0.1667, 0.8333, 0.2337], ["Ga", 0.0, 0.0, 0.2337], ["Ga", 0.1667, 0.3333, 0.2337], ["Ga", 0.3333, 0.6667, 0.2337], ["Ga", 0.3333, 0.1667, 0.2337], ["Ga", 0.5, 0.5, 0.2337], ["Ga", 0.6667, 0.8333, 0.2337], ["Ga", 0.5, 0.0, 0.2337], ["Ga", 0.6667, 0.3333, 0.2337], ["Ga", 0.8333, 0.6667, 0.2337], ["Ga", 0.8333, 0.1667, 0.2337], ["N", 0.1667, 0.6667, 0.2481], ["N", 0.3333, 1.0, 0.2481], ["N", 0.1667, 0.1667, 0.2481], ["N", 0.3333, 0.5, 0.2481], ["N", 0.5, 0.8333, 0.2481], ["N", 0.5, 0.3333, 0.2481], ["N", 0.6667, 0.6667, 0.2481], ["N", 0.8333, 1.0, 0.2481], ["N", 0.6667, 0.1667, 0.2481], ["N", 0.8333, 0.5, 0.2481], ["N", 0.0, 0.8333, 0.2481], ["N", 1.0, 0.3333, 0.2481], ["H", 0.3333, 1.0, 0.271], ["H", 0.1667, 0.1667, 0.271], ["H", 0.3333, 0.5, 0.271], ["H", 0.5, 0.8333, 0.271], ["H", 0.6667, 0.6667, 0.271], ["H", 0.6667, 0.1667, 0.271], ["H", 0.8333, 0.5, 0.271], ["H", 0.0, 0.8333, 0.271], ["H", 1.0, 0.3333, 0.271], ["O", 0.9308, 0.8538, 0.8383], ["O", 0.6807, 0.2007, 0.9141], ["Lu", 0.3163, 0.3055, 0.932], ["Ta", 0.5379, 0.5996, 0.866], ["O", 0.0645, 0.4819, 0.7909], ["Ta", 0.9328, 0.79, 0.7802], ["O", 0.6511, 0.3413, 0.9594], ["O", 0.538, 0.0465, 0.7687], ["O", 0.7573, 0.351, 0.8014], ["O", 0.517, 0.9588, 0.8345], ["O", 0.8118, 0.2996, 0.857], ["O", 0.0505, 0.7341, 0.8023], ["O", 0.1163, 0.0009, 0.7792], ["O", 0.4065, 0.3341, 0.7163], ["Ta", 0.5109, 0.6904, 0.6991], ["O", 0.6123, 0.4993, 0.8491], ["O", 0.6641, 0.8263, 0.6739], ["O", 0.8376, 0.9868, 0.7325], ["O", 0.6314, 0.6602, 0.7222], ["O", 0.0898, 0.3807, 0.8493], ["Ta", 0.6853, 0.0098, 0.745], ["Lu", 0.0613, 0.7766, 0.8534], ["O", 0.2297, 0.4124, 0.9042], ["Ta", 0.9967, 0.0892, 0.7675], ["Ta", 0.3665, 0.1246, 0.8731], ["O", 0.2945, 0.8535, 0.7819], ["O", 0.6668, 0.8548, 0.9569], ["O", 0.4903, 0.2913, 0.7784], ["Lu", 0.9081, 0.2903, 0.8135], ["O", 0.8929, 0.57, 0.8468], ["Ta", 0.0703, 0.9278, 0.9266], ["O", 0.4189, 0.0198, 0.9026], ["O", 0.336, 0.6679, 0.9579], ["O", 0.1595, 0.3267, 0.9594], ["O", 0.7102, 0.3585, 0.674], ["Ta", 0.2518, 0.1785, 0.7033], ["Ta", 0.1802, 0.6611, 0.8018], ["O", 0.1836, 0.829, 0.6732], ["O", 0.7592, 0.4813, 0.9011], ["O", 0.9448, 0.2075, 0.9143], ["Ta", 0.6557, 0.4945, 0.9344], ["O", 0.185, 0.3404, 0.6751], ["Lu", 0.6543, 0.0925, 0.8697], ["Lu", 0.3379, 0.0715, 0.7708], ["O", 0.3312, 0.2664, 0.8584], ["O", 0.4985, 0.9997, 0.9594], ["Ta", 0.1802, 0.2773, 0.8405], ["O", 0.4959, 0.541, 0.672], ["Ta", 0.1733, 0.483, 0.6951], ["O", 0.8655, 0.9125, 0.7864], ["O", 0.7918, 0.6352, 0.9577], ["O", 0.4054, 0.691, 0.8881], ["Ta", 0.7387, 0.421, 0.8607], ["Ta", 0.5242, 0.1577, 0.9347], ["Ta", 0.2271, 0.5522, 0.8745], ["O", 0.9034, 0.9367, 0.9033], ["Ta", 0.8613, 0.9457, 0.8601], ["O", 0.3613, 0.169, 0.9605], ["Lu", 0.6257, 0.4771, 0.6987], ["O", 0.1853, 0.6658, 0.8453], ["O", 0.5491, 0.2178, 0.8571], ["O", 0.9677, 0.988, 0.9571], ["O", 0.6687, 0.7827, 0.857], ["O", 0.5713, 0.5756, 0.9059], ["O", 0.0158, 0.3952, 0.7213], ["O", 0.9908, 0.4483, 0.9597], ["O", 0.8514, 0.2043, 0.6716], ["O", 0.1066, 0.2278, 0.8013], ["O", 0.1406, 0.8726, 0.9586], ["Lu", 0.356, 0.914, 0.6988], ["O", 0.8611, 0.1516, 0.775], ["O", 0.4878, 0.2944, 0.9116], ["O", 0.0204, 0.4932, 0.6721], ["O", 0.3643, 0.687, 0.8019], ["O", 0.057, 0.118, 0.8597], ["O", 0.4919, 0.4696, 0.9586], ["O", 0.5097, 0.0262, 0.6708], ["O", 0.3254, 0.6635, 0.6728], ["O", 0.039, 0.791, 0.9002], ["O", 0.6324, 0.8824, 0.7791], ["O", 0.0343, 0.0155, 0.677], ["Ta", 0.4827, 0.8882, 0.7967], ["Ta", 0.68, 0.4159, 0.774], ["O", 0.8028, 0.6559, 0.6744], ["O", 0.8113, 0.0677, 0.8427], ["O", 0.3322, 0.1698, 0.6679], ["O", 0.678, 0.9618, 0.9042], ["Ta", 0.063, 0.3832, 0.9301], ["Lu", 0.4773, 0.818, 0.9305], ["Lu", 0.8657, 0.8434, 0.7001], ["O", 0.2949, 0.0503, 0.7243], ["O", 0.7606, 0.6079, 0.785], ["O", 0.737, 0.4246, 0.7338], ["O", 0.2559, 0.9804, 0.8486], ["Ta", 0.8388, 0.3231, 0.6977], ["O", 0.9443, 0.7862, 0.7397], ["O", 0.3497, 0.4988, 0.8485], ["O", 0.3257, 0.5682, 0.722], ["Ta", 0.8191, 0.0189, 0.9343], ["O", 0.5308, 0.8653, 0.7211], ["O", 0.8174, 0.1366, 0.9636], ["O", 0.1153, 0.1707, 0.7343], ["O", 0.2126, 0.0909, 0.9083], ["O", 0.7262, 0.1794, 0.7246], ["O", 0.0905, 0.5337, 0.9023]]}, "structure_after_r2scan": {"lattice_angstrom": [[9.567, 5.524, 0.0], [-9.567, 5.524, 0.0], [0.0, 0.0, 44.461]], "sites_fractional": [["Ga", 0.0047, 0.5041, 0.6302], ["Ga", 0.1685, 0.8357, 0.6328], ["Ga", 0.0081, 0.0027, 0.6346], ["Ga", 0.1686, 0.3336, 0.6301], ["Ga", 0.3337, 0.6719, 0.6303], ["Ga", 0.3356, 0.1666, 0.6276], ["Ga", 0.5001, 0.5072, 0.6301], ["Ga", 0.6685, 0.8349, 0.6316], ["Ga", 0.5017, 0.0043, 0.6306], ["Ga", 0.6738, 0.3344, 0.6306], ["Ga", 0.8333, 0.6663, 0.6322], ["Ga", 0.8361, 0.1686, 0.6299], ["N", 0.1684, 0.6695, 0.6161], ["N", 0.334, 0.0001, 0.6152], ["N", 0.167, 0.1684, 0.6163], ["N", 0.3324, 0.5027, 0.6163], ["N", 0.5028, 0.8354, 0.6168], ["N", 0.5065, 0.3398, 0.6176], ["N", 0.6687, 0.6695, 0.6162], ["N", 0.8381, 0.0014, 0.6184], ["N", 0.6705, 0.1691, 0.6159], ["N", 0.8376, 0.5028, 0.6167], ["N", 0.0003, 0.834, 0.6179], ["N", 0.0035, 0.3355, 0.6162], ["Ga", 0.1669, 0.6676, 0.5727], ["Ga", 0.3329, 0.9987, 0.5723], ["Ga", 0.1652, 0.1661, 0.5726], ["Ga", 0.333, 0.5005, 0.5725], ["Ga", 0.5006, 0.8336, 0.573], ["Ga", 0.5016, 0.3348, 0.5729], ["Ga", 0.6676, 0.6676, 0.5728], ["Ga", 0.8345, 0.9997, 0.5737], ["Ga", 0.6669, 0.1668, 0.5724], ["Ga", 0.8343, 0.5012, 0.5729], ["Ga", 0.0003, 0.8336, 0.5739], ["Ga", 0.0006, 0.3339, 0.5725], ["N", 0.0, 0.5, 0.5583], ["N", 0.1667, 0.8333, 0.5583], ["N", 0.0, 0.0, 0.5583], ["N", 0.1667, 0.3333, 0.5583], ["N", 0.3333, 0.6667, 0.5583], ["N", 0.3333, 0.1667, 0.5583], ["N", 0.5, 0.5, 0.5583], ["N", 0.6667, 0.8333, 0.5583], ["N", 0.5, 0.0, 0.5583], ["N", 0.6667, 0.3333, 0.5583], ["N", 0.8333, 0.6667, 0.5583], ["N", 0.8333, 0.1667, 0.5583], ["Ga", 0.0, 0.5, 0.5142], ["Ga", 0.1667, 0.8333, 0.5142], ["Ga", 0.0, 0.0, 0.5142], ["Ga", 0.1667, 0.3333, 0.5142], ["Ga", 0.3333, 0.6667, 0.5142], ["Ga", 0.3333, 0.1667, 0.5142], ["Ga", 0.5, 0.5, 0.5142], ["Ga", 0.6667, 0.8333, 0.5142], ["Ga", 0.5, 0.0, 0.5142], ["Ga", 0.6667, 0.3333, 0.5142], ["Ga", 0.8333, 0.6667, 0.5142], ["Ga", 0.8333, 0.1667, 0.5142], ["N", 0.1667, 0.6667, 0.4998], ["N", 0.3333, 1.0, 0.4998], ["N", 0.1667, 0.1667, 0.4998], ["N", 0.3333, 0.5, 0.4998], ["N", 0.5, 0.8333, 0.4998], ["N", 0.5, 0.3333, 0.4998], ["N", 0.6667, 0.6667, 0.4998], ["N", 0.8333, 1.0, 0.4998], ["N", 0.6667, 0.1667, 0.4998], ["N", 0.8333, 0.5, 0.4998], ["N", 0.0, 0.8333, 0.4998], ["N", 1.0, 0.3333, 0.4998], ["Ga", 0.1667, 0.6667, 0.4558], ["Ga", 0.3333, 1.0, 0.4558], ["Ga", 0.1667, 0.1667, 0.4558], ["Ga", 0.3333, 0.5, 0.4558], ["Ga", 0.5, 0.8333, 0.4558], ["Ga", 0.5, 0.3333, 0.4558], ["Ga", 0.6667, 0.6667, 0.4558], ["Ga", 0.8333, 1.0, 0.4558], ["Ga", 0.6667, 0.1667, 0.4558], ["Ga", 0.8333, 0.5, 0.4558], ["Ga", 0.0, 0.8333, 0.4558], ["Ga", 1.0, 0.3333, 0.4558], ["N", 0.0, 0.5, 0.4414], ["N", 0.1667, 0.8333, 0.4414], ["N", 0.0, 0.0, 0.4414], ["N", 0.1667, 0.3333, 0.4414], ["N", 0.3333, 0.6667, 0.4414], ["N", 0.3333, 0.1667, 0.4414], ["N", 0.5, 0.5, 0.4414], ["N", 0.6667, 0.8333, 0.4414], ["N", 0.5, 0.0, 0.4414], ["N", 0.6667, 0.3333, 0.4414], ["N", 0.8333, 0.6667, 0.4414], ["N", 0.8333, 0.1667, 0.4414], ["Ga", 0.0, 0.5, 0.3974], ["Ga", 0.1667, 0.8333, 0.3974], ["Ga", 0.0, 0.0, 0.3974], ["Ga", 0.1667, 0.3333, 0.3974], ["Ga", 0.3333, 0.6667, 0.3974], ["Ga", 0.3333, 0.1667, 0.3974], ["Ga", 0.5, 0.5, 0.3974], ["Ga", 0.6667, 0.8333, 0.3974], ["Ga", 0.5, 0.0, 0.3974], ["Ga", 0.6667, 0.3333, 0.3974], ["Ga", 0.8333, 0.6667, 0.3974], ["Ga", 0.8333, 0.1667, 0.3974], ["N", 0.1667, 0.6667, 0.383], ["N", 0.3333, 1.0, 0.383], ["N", 0.1667, 0.1667, 0.383], ["N", 0.3333, 0.5, 0.383], ["N", 0.5, 0.8333, 0.383], ["N", 0.5, 0.3333, 0.383], ["N", 0.6667, 0.6667, 0.383], ["N", 0.8333, 1.0, 0.383], ["N", 0.6667, 0.1667, 0.383], ["N", 0.8333, 0.5, 0.383], ["N", 0.0, 0.8333, 0.383], ["N", 1.0, 0.3333, 0.383], ["H", 0.3333, 1.0, 0.3601], ["H", 0.1667, 0.1667, 0.3601], ["H", 0.3333, 0.5, 0.3601], ["H", 0.5, 0.8333, 0.3601], ["H", 0.6667, 0.6667, 0.3601], ["H", 0.6667, 0.1667, 0.3601], ["H", 0.8333, 0.5, 0.3601], ["H", 0.0, 0.8333, 0.3601], ["H", 1.0, 0.3333, 0.3601], ["Ga", 0.9982, 0.4948, 0.9998], ["Ga", 0.1632, 0.8333, 0.999], ["Ga", 0.9957, 0.9969, 0.9997], ["Ga", 0.1624, 0.3295, 0.0019], ["Ga", 0.3309, 0.6654, 0.998], ["Ga", 0.3358, 0.1623, 0.0009], ["Ga", 0.4943, 0.4948, 0.0006], ["Ga", 0.663, 0.8343, 0.9995], ["Ga", 0.4984, 0.9968, 0.0014], ["Ga", 0.6649, 0.3337, 0.0017], ["Ga", 0.8287, 0.6647, 0.0004], ["Ga", 0.8348, 0.1667, 0.0014], ["N", 0.163, 0.6659, 0.013], ["N", 0.3309, 0.9943, 0.015], ["N", 0.1654, 0.1614, 0.0138], ["N", 0.33, 0.4982, 0.0141], ["N", 0.4979, 0.8312, 0.0148], ["N", 0.4987, 0.3318, 0.0159], ["N", 0.6615, 0.6657, 0.0136], ["N", 0.8315, 0.9975, 0.0148], ["N", 0.6668, 0.167, 0.0143], ["N", 0.8333, 0.5001, 0.0141], ["N", 0.9951, 0.8307, 0.014], ["N", 0.9989, 0.3311, 0.0162], ["Ga", 0.1666, 0.6669, 0.0574], ["Ga", 0.3328, 0.9989, 0.0586], ["Ga", 0.1664, 0.1657, 0.0582], ["Ga", 0.3332, 0.5005, 0.0582], ["Ga", 0.4996, 0.8327, 0.0583], ["Ga", 0.4997, 0.3333, 0.059], ["Ga", 0.6658, 0.6669, 0.058], ["Ga", 0.8331, 0.9994, 0.0585], ["Ga", 0.6668, 0.1667, 0.0585], ["Ga", 0.8339, 0.5003, 0.0583], ["Ga", 0.9996, 0.8331, 0.0581], ["Ga", 0.9999, 0.3333, 0.0592], ["N", 0.0, 0.5, 0.0728], ["N", 0.1667, 0.8333, 0.0728], ["N", 0.0, 0.0, 0.0728], ["N", 0.1667, 0.3333, 0.0728], ["N", 0.3333, 0.6667, 0.0728], ["N", 0.3333, 0.1667, 0.0728], ["N", 0.5, 0.5, 0.0728], ["N", 0.6667, 0.8333, 0.0728], ["N", 0.5, 0.0, 0.0728], ["N", 0.6667, 0.3333, 0.0728], ["N", 0.8333, 0.6667, 0.0728], ["N", 0.8333, 0.1667, 0.0728], ["Ga", 0.0, 0.5, 0.1168], ["Ga", 0.1667, 0.8333, 0.1168], ["Ga", 0.0, 0.0, 0.1168], ["Ga", 0.1667, 0.3333, 0.1168], ["Ga", 0.3333, 0.6667, 0.1168], ["Ga", 0.3333, 0.1667, 0.1168], ["Ga", 0.5, 0.5, 0.1168], ["Ga", 0.6667, 0.8333, 0.1168], ["Ga", 0.5, 0.0, 0.1168], ["Ga", 0.6667, 0.3333, 0.1168], ["Ga", 0.8333, 0.6667, 0.1168], ["Ga", 0.8333, 0.1667, 0.1168], ["N", 0.1667, 0.6667, 0.1312], ["N", 0.3333, 1.0, 0.1312], ["N", 0.1667, 0.1667, 0.1312], ["N", 0.3333, 0.5, 0.1312], ["N", 0.5, 0.8333, 0.1312], ["N", 0.5, 0.3333, 0.1312], ["N", 0.6667, 0.6667, 0.1312], ["N", 0.8333, 1.0, 0.1312], ["N", 0.6667, 0.1667, 0.1312], ["N", 0.8333, 0.5, 0.1312], ["N", 0.0, 0.8333, 0.1312], ["N", 1.0, 0.3333, 0.1312], ["Ga", 0.1667, 0.6667, 0.1752], ["Ga", 0.3333, 1.0, 0.1752], ["Ga", 0.1667, 0.1667, 0.1752], ["Ga", 0.3333, 0.5, 0.1752], ["Ga", 0.5, 0.8333, 0.1752], ["Ga", 0.5, 0.3333, 0.1752], ["Ga", 0.6667, 0.6667, 0.1752], ["Ga", 0.8333, 1.0, 0.1752], ["Ga", 0.6667, 0.1667, 0.1752], ["Ga", 0.8333, 0.5, 0.1752], ["Ga", 0.0, 0.8333, 0.1752], ["Ga", 1.0, 0.3333, 0.1752], ["N", 0.0, 0.5, 0.1896], ["N", 0.1667, 0.8333, 0.1896], ["N", 0.0, 0.0, 0.1896], ["N", 0.1667, 0.3333, 0.1896], ["N", 0.3333, 0.6667, 0.1896], ["N", 0.3333, 0.1667, 0.1896], ["N", 0.5, 0.5, 0.1896], ["N", 0.6667, 0.8333, 0.1896], ["N", 0.5, 0.0, 0.1896], ["N", 0.6667, 0.3333, 0.1896], ["N", 0.8333, 0.6667, 0.1896], ["N", 0.8333, 0.1667, 0.1896], ["Ga", 0.0, 0.5, 0.2337], ["Ga", 0.1667, 0.8333, 0.2337], ["Ga", 0.0, 0.0, 0.2337], ["Ga", 0.1667, 0.3333, 0.2337], ["Ga", 0.3333, 0.6667, 0.2337], ["Ga", 0.3333, 0.1667, 0.2337], ["Ga", 0.5, 0.5, 0.2337], ["Ga", 0.6667, 0.8333, 0.2337], ["Ga", 0.5, 0.0, 0.2337], ["Ga", 0.6667, 0.3333, 0.2337], ["Ga", 0.8333, 0.6667, 0.2337], ["Ga", 0.8333, 0.1667, 0.2337], ["N", 0.1667, 0.6667, 0.2481], ["N", 0.3333, 1.0, 0.2481], ["N", 0.1667, 0.1667, 0.2481], ["N", 0.3333, 0.5, 0.2481], ["N", 0.5, 0.8333, 0.2481], ["N", 0.5, 0.3333, 0.2481], ["N", 0.6667, 0.6667, 0.2481], ["N", 0.8333, 1.0, 0.2481], ["N", 0.6667, 0.1667, 0.2481], ["N", 0.8333, 0.5, 0.2481], ["N", 0.0, 0.8333, 0.2481], ["N", 1.0, 0.3333, 0.2481], ["H", 0.3333, 1.0, 0.271], ["H", 0.1667, 0.1667, 0.271], ["H", 0.3333, 0.5, 0.271], ["H", 0.5, 0.8333, 0.271], ["H", 0.6667, 0.6667, 0.271], ["H", 0.6667, 0.1667, 0.271], ["H", 0.8333, 0.5, 0.271], ["H", 0.0, 0.8333, 0.271], ["H", 1.0, 0.3333, 0.271], ["O", 0.9319, 0.8475, 0.8387], ["O", 0.6846, 0.208, 0.9123], ["Lu", 0.3133, 0.2968, 0.933], ["Ta", 0.5277, 0.5932, 0.8688], ["O", 0.0751, 0.4712, 0.7908], ["Ta", 0.9372, 0.7729, 0.7788], ["O", 0.6518, 0.3414, 0.9594], ["O", 0.5405, 0.0286, 0.7702], ["O", 0.771, 0.3319, 0.7927], ["O", 0.524, 0.9496, 0.8355], ["O", 0.8033, 0.2963, 0.8536], ["O", 0.0524, 0.7194, 0.8032], ["O", 0.1193, 0.9854, 0.7781], ["O", 0.414, 0.3243, 0.7174], ["Ta", 0.5106, 0.682, 0.6997], ["O", 0.5906, 0.4773, 0.854], ["O", 0.6619, 0.8172, 0.6735], ["O", 0.8395, 0.9748, 0.7328], ["O", 0.6336, 0.6502, 0.7216], ["O", 0.0836, 0.363, 0.8488], ["Ta", 0.6873, 0.0012, 0.7463], ["Lu", 0.044, 0.7489, 0.8542], ["O", 0.2052, 0.3816, 0.9063], ["Ta", 0.9956, 0.0698, 0.7664], ["Ta", 0.3561, 0.0996, 0.8729], ["O", 0.3, 0.8315, 0.7824], ["O", 0.6685, 0.8682, 0.9579], ["O", 0.4944, 0.2732, 0.7775], ["Lu", 0.9102, 0.2767, 0.8126], ["O", 0.8594, 0.5542, 0.8465], ["Ta", 0.0691, 0.9145, 0.9269], ["O", 0.4225, 0.0074, 0.9042], ["O", 0.3449, 0.6807, 0.9581], ["O", 0.1532, 0.3136, 0.9602], ["O", 0.7069, 0.3501, 0.6727], ["Ta", 0.2629, 0.1639, 0.7059], ["Ta", 0.1827, 0.646, 0.8043], ["O", 0.1825, 0.8299, 0.6727], ["O", 0.763, 0.4835, 0.904], ["O", 0.9281, 0.1799, 0.9088], ["Ta", 0.6595, 0.5007, 0.9361], ["O", 0.1806, 0.347, 0.6734], ["Lu", 0.6622, 0.0892, 0.8692], ["Lu", 0.344, 0.0531, 0.7724], ["O", 0.3243, 0.2258, 0.8495], ["O", 0.5115, 0.0101, 0.9597], ["Ta", 0.1754, 0.2569, 0.8399], ["O", 0.4925, 0.5323, 0.6717], ["Ta", 0.1685, 0.482, 0.6951], ["O", 0.8671, 0.8925, 0.785], ["O", 0.7957, 0.6436, 0.9585], ["O", 0.3914, 0.668, 0.8887], ["Ta", 0.7199, 0.4053, 0.8648], ["Ta", 0.5281, 0.1607, 0.934], ["Ta", 0.2063, 0.52, 0.8767], ["O", 0.8964, 0.9175, 0.904], ["Ta", 0.8583, 0.9346, 0.8603], ["O", 0.3614, 0.1629, 0.9604], ["Lu", 0.6266, 0.4708, 0.6968], ["O", 0.1661, 0.6377, 0.8479], ["O", 0.5424, 0.1991, 0.8581], ["O", 0.9693, 0.9797, 0.9567], ["O", 0.6656, 0.7696, 0.8565], ["O", 0.5794, 0.584, 0.9082], ["O", 0.011, 0.3875, 0.721], ["O", 0.9891, 0.447, 0.9602], ["O", 0.8489, 0.2015, 0.6711], ["O", 0.099, 0.2079, 0.8012], ["O", 0.1445, 0.8647, 0.9586], ["Lu", 0.3545, 0.8903, 0.6978], ["O", 0.8596, 0.1325, 0.7748], ["O", 0.4829, 0.2883, 0.9103], ["O", 0.0182, 0.4931, 0.672], ["O", 0.3672, 0.6711, 0.8077], ["O", 0.0537, 0.1043, 0.8614], ["O", 0.4883, 0.4636, 0.9591], ["O", 0.5051, 0.0152, 0.6706], ["O", 0.3275, 0.6687, 0.6731], ["O", 0.0335, 0.7743, 0.9011], ["O", 0.6312, 0.8611, 0.7792], ["O", 0.0233, 0.0012, 0.6758], ["Ta", 0.4874, 0.8687, 0.7986], ["Ta", 0.6823, 0.4008, 0.7712], ["O", 0.8017, 0.6483, 0.6731], ["O", 0.8136, 0.0587, 0.8417], ["O", 0.3256, 0.1651, 0.668], ["O", 0.6751, 0.9493, 0.9033], ["Ta", 0.0319, 0.3456, 0.9327], ["Lu", 0.4702, 0.8264, 0.9281], ["Lu", 0.8627, 0.8329, 0.6996], ["O", 0.3087, 0.037, 0.7254], ["O", 0.7661, 0.5918, 0.7833], ["O", 0.7381, 0.4138, 0.7306], ["O", 0.2515, 0.9445, 0.8509], ["Ta", 0.8338, 0.3156, 0.6981], ["O", 0.9504, 0.7723, 0.7384], ["O", 0.3363, 0.4651, 0.8535], ["O", 0.326, 0.5637, 0.7214], ["Ta", 0.8209, 0.0079, 0.9327], ["O", 0.5371, 0.8568, 0.7213], ["O", 0.8614, 0.1637, 0.9603], ["O", 0.1182, 0.1556, 0.7336], ["O", 0.2116, 0.0767, 0.9075], ["O", 0.7233, 0.1645, 0.7241], ["O", 0.0621, 0.4925, 0.9032]]}, "definitions": "The barrier for holes is the channel's valence edge less the insulator's, and that for electrons is the insulator's conduction edge less the channel's. By our own rule, the glass's valence edge passes over one filled level for every 20 anions, which in oxides usually puts it 0.2 to 0.7 eV under the highest, and with nitrogen can put it further. Its conduction edge passes over up to as many empty levels that are spread over fewer than ten atoms.", "run_times": ["r²SCAN and HSE06 on the channel's crystal (4 atoms): 11 s on 16 vCPUs (Intel Xeon).", "melt, quench and vibrations of the glass with PET-MAD, 6 runs (96 atoms): 981 to 3,598 s each on 4 vCPUs (AMD EPYC, Intel Xeon).", "r²SCAN relaxation of the glass in the DFT code, 6 runs (96 atoms): 207 to 634 s each on 16 vCPUs (AMD EPYC, Intel Xeon).", "levels of the glass in the DFT code, once with HSE06 and twice with dielectric-dependent PBE0, 6 runs (96 atoms): 291 to 834 s each on 16 vCPUs (AMD EPYC, Intel Xeon).", "melt and quench of the insulator on the channel with PET-MAD, 10 runs (273 atoms): 952 to 2,759 s each on 16 vCPUs (AMD EPYC, Intel Xeon).", "r²SCAN relaxation of the stack in the DFT code, 10 runs (363 atoms): 328 to 867 s each on 16 vCPUs (Intel Xeon)."]}